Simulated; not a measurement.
{"formula": "SrAl2O4", "space_group": "P2_1", "property": "point defect", "of": {"defect": "Cl on O's site", "site": ["O", "2a", 0.3439, 0.5027, 0.3282]}, "method": {"name": "DD-RSH-CAM supercell at one k-point, with the atoms held where r²SCAN left them after a search in PBEsol, and corrected for its size", "program": "VASP 6.6.1, with our DFT code for the band gap and the permittivities, and pydefect 0.10.1 for the correction", "known_error": "Seventeen donors' levels were 0.19 eV from measured ones on average, but the six deeper than 0.1 eV were 0.4 off and the worst 1.7."}, "notes": ["In our tests on nine oxides of Zn, Cd or main-group metals, DD-RSH-CAM's gap was always wider than the measured one, by 0.7 eV on average. So this gap may be too wide, and levels may lie nearer one edge or both than is given.", "The remaining notes are on the crystal's structure and ground state.", "The gap in r²SCAN is typically 20 to 30% too narrow, by our tests."], "caution": "Some of these results are doubtful; see the notes after them.", "values": {"host_band_gap_eV": 8.29, "stable_charges": [1, -1], "transition_levels": [{"charges": "+1/-1", "above_valence_band_eV": 6.74, "below_conduction_band_eV": 1.56}]}, "structure": {"cell": {"a": 5.164, "b": 8.808, "c": 8.445, "beta": 93.5}, "sites": [["Sr", "2a", 0.199, 0, 0.0303], ["Sr", "2a", 0.2516, 0.9929, 0.4898], ["Al", "2a", 0.2, 0.323, 0.32], ["Al", "2a", 0.2222, 0.3247, 0.7082], ["Al", "2a", 0.2713, 0.6547, 0.2], ["Al", "2a", 0.2883, 0.662, 0.8099], ["O", "2a", 0.0623, 0.1985, 0.8287], ["O", "2a", 0.0979, 0.8276, 0.7941], ["O", "2a", 0.1016, 0.5093, 0.7322], ["O", "2a", 0.1181, 0.275, 0.5131], ["O", "2a", 0.3439, 0.5027, 0.3282], ["O", "2a", 0.3541, 0.6064, 0.0082], ["O", "2a", 0.4083, 0.1769, 0.2687], ["O", "2a", 0.4369, 0.8218, 0.2639]], "relaxed_in": "r²SCAN", "starting_structure": "a measured one from the Crystallography Open Database"}, "ground_state": {"method": "r²SCAN", "program": "our DFT code", "energy_above_hull_meV_per_atom": 0, "magnetic_order": "none"}, "notes_on_the_results": {"notes": ["Charges from +1 to −1 were calculated, in a supercell of 56 atoms whose images lie 9.6 Å apart. There, at one mean-value k-point, away from Γ, VASP relaxed eleven defect structures with PBEsol, and then, with r²SCAN, the best at each charge that the defect held. A relaxation stops, often at its first step in the second functional, once it is predicted to gain under 4 meV more in the first or 8 meV in the second, and that gain is counted. One that runs out of steps may have up to 50 meV left. The size correction (after Kumagai and Oba) uses a static permittivity of 7.1 to 10.6 by axis. Of three sites it is on the one that is lowest at a charge of +1, by 0.09 and 0.67 eV in PBEsol. Its other charges were started only there, and on another site its levels may differ. Of the eight sites that O has, only three were calculated.", "VASP then ran DD-RSH-CAM on three of the defect's structures and on the perfect cell, with the atoms held. Those are the states that were stable in r²SCAN or might become so, and the hybrid hasn't tested any other charge. The valence-band top is the perfect cell's highest level, moved by r²SCAN's step from its k-point to the true top, and the gap of 8.3 eV is DD-RSH-CAM's by our DFT code. DD-RSH-CAM's share of exact exchange falls from 100% at short range to 36% at long range, which is the inverse of the crystal's electronic permittivity, and is half way between at 0.3 Å.", "As the Fermi level rises through the gap, the defect's charge goes from +1 to −1. (+1/−1) lies 6.74 eV above the valence-band top and 1.56 eV below the conduction-band bottom. It takes more than one electron at once (negative U), and there the charge 0 lies 0.65 eV higher.", "Counting from the valence-band top, the study from r²SCAN's energies, in HSE06's gap of 6.0 eV, has (+1/−1) at 5.06 eV. That puts (+1/−1) 0.89 eV below HSE06's conduction-band bottom.", "At a charge of +1, it has 2 Al at 2.21 to 2.38 Å and 1 Sr at 2.82 Å, where O had 2 Al at 1.75 Å and 1 Sr at 2.52 Å, and lies 0.5 Å off the site. At a charge of −1, it has 2 Al at 2.55 to 2.66 Å, 5 O at 2.77 to 3.10 Å and 3 Sr at 2.85 to 3.01 Å, where O had 2 Al at 1.75 Å, 1 Sr at 2.52 Å and 1 O at 2.91 Å (of which 1 Al is now 3.31 Å away), and lies 2.1 Å off the site.", "At a charge of −1 it has moved so far that it is really an interstitial beside a vacancy. Only the nearest neighbours are listed, so longer bonds may be left out."]}, "run_times": {"this_property": ["Our DFT code, r²SCAN DFPT permittivity and Born charges with their ground state (28 atoms, 24 k-points, further k-points of its own for the field's response): 24 s on 16 vCPUs (AMD EPYC).", "Our DFT code, RPA@r²SCAN dielectric matrix at one q-point with its ground state (28 atoms, 2 k-points, 1,599 empty bands, 150 eV screening cutoff): 50 s on 16 vCPUs (AMD EPYC).", "Our DFT code, DD-RSH-CAM single point (28 atoms, 16 k-points): 1.7 min on 16 vCPUs (AMD EPYC).", "Our DFT code, DD-RSH-CAM's screened stand-in single point with band energies (28 atoms, 16 k-points, bands at 1 k-point): 1.9 min on 16 vCPUs (AMD EPYC).", "Our DFT code, r²SCAN single point (28 atoms, 24 k-points): 19 s on 4 vCPUs (AMD EPYC).", "Our DFT code, HSE06 single point with band energies (28 atoms, 16 k-points, bands at 1 k-point): 72 s on 16 vCPUs (AMD EPYC).", "Our DFT code, r²SCAN single point with band energies (28 atoms, 54 k-points, bands at 4 k-points): 8 s on 16 vCPUs (AMD EPYC).", "Our DFT code, r²SCAN DFPT Γ-point phonons, permittivity and Born charges with their ground state (28 atoms, 24 k-points, further k-points of its own for the field's response): 69 s on 16 vCPUs (AMD EPYC).", "pydefect, finite-size charge corrections, 12 runs: 2 to 3 s each on 4 vCPUs (AMD EPYC), summing to 28 s.", "Its runs, timed or not, include those on the perfect crystal, and the semilocal search for the defect's structures."]}}